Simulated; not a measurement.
{"material": "Fm-3m HfB₁₂(100) on Pm-3m Po(100)", "family": "joints between two conductors", "design": {"substrate": "Po", "film": "HfB12", "fit": 1}, "method": "One abrupt interface between two stoichiometric slabs in vacuum, at 0 K, with the film strained to the substrate. Indices are on the axes of each space group's standard setting. Each crystal was relaxed beforehand in r²SCAN+rVV10 in VASP. The learned potential PET-MAD ranked its faces and endings, and with D3 chose the arrangement, and but for magnetic metals and some other magnets set the film's thinning and inner displacements and each slab's far face, which DFT holds as they are. r²SCAN+rVV10 in our DFT code (PAW, 480 eV, dipole correction) relaxed up to 6 Å on each side of the interface, and the same atoms of each slab alone, for up to three pairs of endings. The values are those of the pair with the highest work of separation less the cost of its two cuts, which is the potential's less what the bare slabs gain in DFT.", "check_against_measurements": {"summary": "The works were compared with published values for 30 pairs. The 6 pairs of solid elements, whose values rest on estimated surface energies, were 0.27 J/m² off (root mean square), but the 24 of a metal on a carbide, nitride or boride, mostly measured as liquid drops and then raised by 28% (the median by which the solid metals' calculated surface energies exceed their liquids' measured surface tensions), were 1.3 J/m² too high on average, and their differences hardly beat predicting none (1.15 against 1.26 J/m²). The work functions of 41 faces, nearly all of elements, were 0.31 eV off, and 0.11 eV too low on average. Works between other compounds, and the distance, are unchecked. About a fifth of the library was added after this comparison: most of its magnets, ordered alloys and semimetals, every crystal of over 24 atoms, and those with Pr, Nd or a noble gas.", "properties": {"work of separation": {"bar": "missed, with an error in a change of 1.18 J/m², against a bar of 0.45 and 1.44 for predicting no change", "least_change_taken_as_resolved": "1.45 J/m²"}, "contact potential": {"bar": "missed, with an error in a change of 0.41 eV, against a bar of 0.30 and 0.82 for predicting no change", "least_change_taken_as_resolved": "0.45 eV"}}}, "warnings": ["Nothing tests how far the two crystals would react in time, or whether this interface could be grown. Other faces, endings or oxygen contents can give very different values."], "caution": "Some of these results are doubtful; see the notes after them.", "substrate": {"formula": "Po", "space_group": "Pm-3m", "lattice_lengths_A": [3.315, 3.315, 3.315], "face": "(100)", "cells_in_the_ending": 1, "outer_planes_before_relaxing": "Po, Po at 3.3 Å", "bare_work_function_eV": 4.65}, "film": {"formula": "HfB12", "space_group": "Fm-3m", "lattice_lengths_A": [7.364, 7.364, 7.364], "face": "(100)", "cells_in_the_ending": 1, "outer_planes_before_relaxing": "HfB₄, B₄ at 1.3 Å, B₄ at 2.4 Å", "on_the_relaxed_bare_face": "each element's outermost atom lies at a depth of 0.0 Å for B and 0.4 Å for Hf", "note": "The lattice lengths are the unstrained crystal's, and the bare levels the strained film's.", "bare_work_function_eV": 3.97}, "fit": "2 cells of HfB₁₂(100) on 5 of Po(100), with [010] along [012], in 54.9 Å² and 98 atoms; the film is strained by +0.7% and +0.7% in the plane and −0.3% along its normal", "values": {"work_of_separation_J_per_m2": 1.19, "shortest_distance_across_A": 2.39, "contact_potential_eV": -0.67}, "standard_errors": {}, "definitions": {"work_of_separation_J_per_m2": "The energy to part the interface into two relaxed slabs, with the film still strained.", "shortest_distance_across_A": "The shortest distance between an atom of the substrate and one of the film.", "contact_potential_eV": "The film's work function less the substrate's, on the bare faces that join."}, "search": ["the learned potential PET-MAD, with D3's dispersion, relaxed 32 placings of 2 pairs of endings, and has a work of separation of 1.43 J/m² for this one", "HfB₁₂ ends, before relaxing and in one cell of its face, in HfB₄, B₄ at 1.3 Å, B₄ at 2.4 Å"], "other_endings": ["in the same DFT with HfB₁₂ ending in B₄, B₄ at 1.2 Å, HfB₄ at 2.4 Å, which ranks 0.20 J/m² behind: contact potential +0.16 eV and work of separation 1.04 J/m², with a bare work function of 4.81 eV for HfB₁₂ and B–Po nearest across (its joined cell's furthest atom, of Po, moved 0.86 Å)"], "bonding": "shortest distance across 2.39 Å (B–Po, the film's atom first); contacts within 1.17 times their covalent radii and 0.7 Å of both atoms' shortest: B–Po 10.9 per nm² at 2.39–2.53 Å, Hf–Po 1.8 per nm² at 3.18 Å", "structure": {"cell_A": [[3.315, 6.63, 0.0], [-6.63, 3.315, 0.0], [0.0, 0.0, 35.84]], "symbols": "Po Po Po Po Po Po Po Po Po Po Po Po Po Po Po Po Po Po Po Po B B B B B B B B Hf B B B B B B B B B B B B Hf B B B B B B B B B B B B Hf B B B B B B B B B B B B Hf B B B B B B B B B B B B Hf B B B B B B B B B B B B Hf B B B B", "substrate_atoms": 20, "positions_from_the_learned_potential_A": [[-3.33, 3.28, 6.86], [-3.31, 3.3, 10.29], [-3.33, 3.36, 13.38], [-1.75, 4.37, 16.74], [-3.33, 6.59, 6.86], [-3.31, 6.61, 10.29], [-3.34, 6.67, 13.39], [-1.11, 7.18, 16.85], [-3.33, 9.91, 6.86], [-3.31, 9.93, 10.29], [-0.01, 0.03, 13.37], [-5.04, 3.7, 17.55], [-0.01, 3.28, 6.86], [0.0, 3.3, 10.29], [-0.01, 3.36, 13.37], [1.65, 4.34, 17.32], [-0.01, 6.59, 6.86], [0.0, 6.61, 10.29], [-0.02, 6.67, 13.35], [-1.36, 1.32, 16.63], [-1.94, 6.15, 28.98], [-4.46, 7.41, 28.98], [-1.92, 1.07, 28.89], [-1.17, 2.55, 28.89], [-0.71, 5.53, 28.16], [0.94, 4.71, 28.16], [0.77, 6.43, 27.94], [-0.54, 3.81, 27.94], [-3.2, 6.78, 26.49], [-0.49, 6.79, 26.75], [0.71, 3.45, 26.75], [-1.58, 4.6, 26.75], [1.81, 5.64, 26.75], [1.25, 4.56, 25.49], [-1.02, 5.69, 25.48], [-0.44, 4.01, 25.49], [0.67, 6.24, 25.49], [-4.33, 7.34, 24.29], [-2.07, 6.22, 24.29], [-0.98, 2.93, 24.29], [1.21, 7.32, 24.29], [0.14, 5.1, 23.15], [-2.05, 3.53, 23.04], [-2.59, 5.12, 23.02], [0.1, 7.81, 23.03], [-1.5, 7.29, 23.02], [-2.04, 6.2, 21.7], [-4.39, 7.38, 21.8], [1.17, 7.27, 21.71], [-0.97, 3.0, 21.72], [-1.15, 5.74, 20.22], [1.24, 4.56, 20.47], [0.65, 6.29, 20.3], [-0.49, 4.01, 20.34], [-3.26, 6.83, 19.71], [-0.56, 7.08, 19.21], [0.74, 3.33, 19.28], [-1.79, 4.4, 19.18], [1.95, 5.7, 19.27], [-0.29, 1.17, 28.98], [-2.8, 2.44, 28.98], [-3.57, 6.04, 28.89], [-2.83, 7.52, 28.89], [-5.68, 3.88, 28.16], [-4.03, 3.05, 28.16], [-4.2, 4.77, 27.94], [-2.2, 8.79, 27.94], [-1.54, 1.81, 26.49], [-5.46, 5.13, 26.75], [-0.94, 8.43, 26.75], [-3.23, 9.57, 26.75], [-3.16, 3.99, 26.75], [-3.72, 2.9, 25.49], [-5.99, 4.03, 25.48], [-2.1, 8.98, 25.49], [-4.3, 4.58, 25.49], [-2.67, 2.37, 24.29], [-0.42, 1.25, 24.29], [-2.64, 7.9, 24.29], [-3.76, 5.66, 24.29], [-4.89, 3.49, 23.05], [-3.78, 8.48, 23.04], [2.28, 6.74, 23.03], [-4.9, 6.23, 23.04], [0.12, 2.42, 23.03], [-0.45, 1.26, 21.82], [-2.65, 2.37, 21.85], [-3.75, 5.7, 21.81], [-2.66, 7.88, 21.81], [-5.97, 4.03, 20.7], [-3.83, 2.96, 20.83], [-4.28, 4.63, 20.64], [-2.12, 8.96, 20.65], [-1.5, 1.78, 19.68], [-5.43, 5.07, 19.44], [-4.15, 2.09, 19.45], [-3.13, 9.6, 19.41], [-3.31, 3.72, 19.42]], "relaxed_positions_A": [[-3.33, 3.28, 6.86], [-3.31, 3.3, 10.29], [-3.31, 3.21, 13.51], [-1.69, 4.39, 16.86], [-3.33, 6.59, 6.86], [-3.31, 6.61, 10.29], [-3.31, 6.53, 13.55], [-1.37, 7.32, 16.97], [-3.33, 9.91, 6.86], [-3.31, 9.93, 10.29], [-0.0, -0.13, 13.48], [-5.15, 3.9, 17.49], [-0.01, 3.28, 6.86], [0.0, 3.3, 10.29], [-0.01, 3.18, 13.47], [1.54, 4.46, 17.32], [-0.01, 6.59, 6.86], [0.0, 6.61, 10.29], [-0.03, 6.53, 13.47], [-1.47, 1.31, 16.56], [-1.93, 6.2, 29.02], [-4.45, 7.46, 29.02], [-1.9, 1.12, 28.93], [-1.16, 2.6, 28.93], [-0.69, 5.58, 28.2], [0.95, 4.76, 28.2], [0.78, 6.48, 27.97], [-0.52, 3.86, 27.98], [-3.19, 6.83, 26.53], [-0.47, 6.84, 26.79], [0.73, 3.5, 26.79], [-1.56, 4.65, 26.79], [1.82, 5.7, 26.79], [1.26, 4.61, 25.53], [-1.0, 5.74, 25.52], [-0.43, 4.06, 25.52], [0.69, 6.29, 25.53], [-4.31, 7.39, 24.33], [-2.06, 6.27, 24.33], [-0.97, 2.98, 24.33], [1.22, 7.37, 24.33], [0.16, 5.14, 23.18], [-2.04, 3.59, 23.09], [-2.58, 5.16, 23.07], [0.1, 7.85, 23.08], [-1.49, 7.35, 23.05], [-2.04, 6.25, 21.77], [-4.37, 7.43, 21.86], [1.19, 7.34, 21.77], [-0.96, 3.03, 21.8], [-1.13, 5.79, 20.33], [1.25, 4.63, 20.56], [0.66, 6.34, 20.4], [-0.47, 4.05, 20.44], [-3.28, 6.83, 19.72], [-0.53, 7.14, 19.33], [0.77, 3.41, 19.37], [-1.77, 4.46, 19.3], [1.91, 5.76, 19.32], [-0.27, 1.22, 29.02], [-2.79, 2.49, 29.02], [-3.56, 6.09, 28.93], [-2.82, 7.57, 28.93], [-5.67, 3.93, 28.2], [-4.02, 3.11, 28.2], [-4.19, 4.82, 27.97], [-2.18, 8.84, 27.98], [-1.53, 1.86, 26.53], [-5.45, 5.18, 26.79], [-0.93, 8.48, 26.79], [-3.22, 9.62, 26.79], [-3.15, 4.04, 26.79], [-3.71, 2.95, 25.53], [-5.98, 4.08, 25.52], [-2.09, 9.03, 25.52], [-4.29, 4.63, 25.53], [-2.66, 2.42, 24.33], [-0.4, 1.3, 24.33], [-2.63, 7.96, 24.33], [-3.75, 5.71, 24.33], [-4.89, 3.56, 23.19], [-3.75, 8.54, 23.08], [2.3, 6.79, 23.07], [-4.89, 6.28, 23.09], [0.15, 2.45, 23.08], [-0.42, 1.3, 21.86], [-2.67, 2.43, 21.93], [-3.74, 5.75, 21.87], [-2.65, 7.92, 21.83], [-5.95, 4.06, 20.73], [-3.89, 3.05, 20.97], [-4.26, 4.69, 20.69], [-2.11, 8.95, 20.62], [-1.45, 1.85, 19.7], [-5.41, 5.15, 19.5], [-4.01, 2.15, 19.56], [-3.15, 9.63, 19.45], [-3.25, 3.75, 19.56]], "largest_force_eV_per_A": 0.078}, "notes_on_the_results": {"warnings": ["The joined cell has rearranged, moving an atom of Po in Po by 2.3 Å, and another search could end elsewhere."]}, "run_times": ["structure search with the learned potential PET-MAD and D3 (98 atoms): 204 s on 16 vCPUs (Intel Xeon).", "r²SCAN+rVV10 relaxation of a slab in our DFT code, 3 runs (20 to 98 atoms): 153 to 571 s each on 16 vCPUs (Intel Xeon).", "r²SCAN+rVV10 single point of a slab in our DFT code, 3 runs (20 to 98 atoms): 135 to 332 s each on 16 vCPUs (Intel Xeon).", "r²SCAN+rVV10 relaxation of a slab in our DFT code, 2 runs (78 atoms): 62 to 82 s each on 16 vCPUs (Intel Xeon).", "r²SCAN+rVV10 single point of a slab in our DFT code, 2 runs (78 atoms): 29 to 40 s each on 16 vCPUs (Intel Xeon)."]}